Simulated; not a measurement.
{"formula": "PdCrSnO6", "space_group": "P4_2nm", "property": "band gap", "method": {"name": "HSE06, without phonons or spin–orbit coupling, but for the values that name the coupling", "program": "dft", "known_error": "In our tests on 44 magnetic insulators of 3d metals, HSE06 missed the measured gap, mostly an edge of absorption, by 0.7 eV on average, and was usually too wide."}, "notes": ["Whether the gap is direct is judged in the zone of the magnetic cell, which is twice as large as the crystal's primitive cell and folds its bands.", "HSE06 can hold up moments and open a false gap in a compound that is really a metal, as many with one d electron or a mixed valence are.", "That is with the moments along c, and is only an estimate, since a magnet's band edges may be other states in the two methods.", "The remaining notes are on the crystal's structure and ground state.", "r²SCAN can choose the wrong magnetic order, or give one to a crystal that really has none."], "values": {"band_gap_eV": 2.26, "gap_type": "indirect", "least_direct_gap_eV": 2.33, "band_gap_with_spin_orbit_eV": 2.25}, "structure": {"cell": {"a": 4.562, "c": 9.26}, "sites": [["Pd", "2a", 0, 0, 0], ["Cr", "2a", 0, 0, 0.3348], ["Sn", "2a", 0, 0, 0.6662], ["O", "4c", 0.185, 0.185, 0.1728], ["O", "4c", 0.1931, 0.1931, 0.4927], ["O", "4c", 0.2049, 0.2049, 0.8359]], "relaxed_in": "r²SCAN", "starting_structure": "a calculated one from the Alexandria database"}, "ground_state": {"method": "r²SCAN", "program": "dft", "energy_above_hull_meV_per_atom": 69, "band_gap_eV": 0.56, "band_gap_with_spin_orbit_eV": 0.55, "magnetic_order": "antiferromagnetic"}, "notes_on_the_results": {"notes": ["The gap with spin–orbit coupling is HSE06's, less the 0.01 eV that the coupling takes from the gap in r²SCAN on this structure."]}, "run_times": {"this_property": ["HSE06 single point with band energies (36 atoms, 32 k-points, bands at 4 k-points, spin-polarised): 2.2 min on 32 vCPUs (AMD EPYC)."]}}